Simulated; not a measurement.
{"formula": "MgCoGe2O6", "space_group": "P-1", "property": "effective masses", "method": {"name": "r²SCAN+U without spin–orbit coupling or phonons, as the bare bands' conductivity masses, averaged over each edge's carriers at 300 K", "program": "The DFT code and BoltzTraP2 26.3.1"}, "notes": ["A carrier's mass is the harmonic mean over directions.", "The distance to the next band is the least at one k-point, among the states within 0.1 eV of the edge.", "The moments are held in their order, which a real crystal may have lost at 300 K. Another order, even of nearly the same energy, can halve or double a heavy mass.", "Values are capped at 50 mₑ. A heavier mass is only rough, and the interpolation's noise can make it far too light.", "These masses can depend strongly on the U, and with the same U two codes differed by a quarter in one of our tests. Real carriers in such a crystal may hop as small polarons, which are left out.", "The remaining notes are on the crystal's structure and ground state.", "In our tests on oxides, the gap in r²SCAN with a U missed measured ones by 0.5 eV on average, and was about as often too wide as too narrow.", "r²SCAN+U can choose the wrong magnetic order, or give one to a crystal that really has none.", "With a U, an order of the d orbitals can distort a crystal far more than it really does."], "caution": "Some of these results are doubtful; see the notes after them.", "structure": {"cell": {"a": 5.169, "b": 6.581, "c": 6.586, "alpha": 85.66, "beta": 82.48, "gamma": 82.18}, "sites": [["Mg", "2i", 0.2503, 0.2321, 0.2694], ["Co", "2i", 0.2491, 0.5905, 0.9065], ["Ge", "2i", 0.2097, 0.104, 0.7937], ["Ge", "2i", 0.2913, 0.7076, 0.3957], ["O", "2i", 0.099, 0.9316, 0.2907], ["O", "2i", 0.117, 0.6417, 0.625], ["O", "2i", 0.1346, 0.2903, 0.9747], ["O", "2i", 0.3652, 0.5251, 0.2115], ["O", "2i", 0.3852, 0.8744, 0.859], ["O", "2i", 0.3999, 0.2084, 0.5694]], "relaxed_in": "r²SCAN+U (U = 2.3 eV on Co)", "starting_structure": "a calculated one from the Materials Project"}, "values": {"electron_mass_mₑ": 0.37, "electron_masses_by_direction_mₑ": {"at 13° from a": 0.35, "at 19° from the normal to the ac plane": 0.38, "at 12° from the normal to the ab plane": 0.39}, "electron_density_of_states_mass_mₑ": 0.37, "effective_density_of_conduction_states_at_300_K_per_cm3": 5.6e+18, "distance_to_the_next_conduction_band_of_its_spin_eV": 1.02, "hole_mass_mₑ": 33, "hole_masses_by_direction_mₑ": {"at 9° from a": 19, "at 20° from the normal to the ac plane": 34, "at 15° from the normal to the ab plane": "over 50"}, "hole_density_of_states_mass_mₑ": 16, "effective_density_of_valence_states_at_300_K_per_cm3": 1.6e+21, "distance_to_the_next_valence_band_of_its_spin_eV": 0.0}, "ground_state": {"method": "r²SCAN+U", "program": "dft", "energy_above_hull_meV_per_atom": 8, "magnetic_order": "antiferromagnetic"}, "notes_on_the_results": {"notes": ["Holes: 19.1 mₑ at 9° from a, 33.9 at 20° from the normal to the ac plane and 120 at 15° from the normal to the ab plane, with a harmonic mean of 33.4. Their density-of-states mass, with all bands and valleys, is 15.8 mₑ. At the edge's own wavevector, the next band of its spin lies 0.17 eV lower. Among the states within 0.1 eV of the edge, that vertical distance falls to zero.", "The magnetic cell is twice as large as the crystal's primitive cell. That folds the bands, so the next band can be the same one, brought from another wavevector.", "The remaining notes are on the crystal's structure and ground state.", "The crystal's structure is within 0.1 Å of space group C2/c.", "The crystal's relaxation began in space group C2/c with 20 atoms in the primitive cell, and didn't keep that symmetry."], "on_the_method": {"known_error": "We have no test on magnets or on bands as narrow as its holes', whose masses depend strongly on the functional and the U, and whose real carriers often hop as small polarons."}}, "run_times": {"this_property": ["r²SCAN+U single point with band energies, 7 runs (40 atoms, 105 k-points, spin-polarised): from 44 s (bands at 1 k-point) to 3.6 min (bands at 155 k-points) on 16 vCPUs (AMD EPYC), summing to 16 min.", "BoltzTraP2, band interpolation and Boltzmann transport (40 atoms, 16 bands, 441 irreducible k-points): 38 s on 4 vCPUs (AMD EPYC).", "Together these used 4.2 vCPU-hours."]}}